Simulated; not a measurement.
{"formula": "CaLaPdGa", "space_group": "Amm2", "property": "orbital make-up of the electronic states", "method": {"name": "r²SCAN, with Löwdin's projections of the states", "program": "our DFT code", "known_error": "In our tests on 61 crystals, our DFT code and VASP agreed within 0.05 eV on a centre and 1 point on a share nine times in ten, but another choice of orbitals often changes a share by 10 to 60% of itself, and typically moves a centre by 0.1 eV, or by 0.3 for an early metal's d and 0.7 for a metal's p."}, "notes": ["Our DFT code projects the states on free atoms' orbitals, made orthogonal by Löwdin's method, and our own script averages over energy, so counts and shares are approximate.", "A shell's centre is the mean energy of the middle 80% of its filled states, over all its element's atoms, and its marks are the means around their 10% and 90% points. Its count includes its share of the bonds, so a formally empty shell has one too.", "Energies are from the Fermi level, and states are counted down to −12 eV, or −17 for La 5d, Ga 4s and Ga 4p. A shell may have gaps between its marks, so its centre is a mean and needn't be a level. Weight in a distant band can pull a mark far out, and the centre too.", "Densities of states are of both spins, and are converged to about 5%, except beside narrow peaks and in dips. Those at the Fermi level are averaged over about 0.1 eV, so beside a steep edge they take in its tail.", "The rest of the states lies in shells that aren't named, such as most elements' outer s, or in no orbital, as between the atoms. Most metals' empty p shells aren't projected on, so their neighbours' counts and shares take in part of that weight.", "The empty d shell of Ca is projected on for the shares, and not for the counts.", "The d shells of Ca and La are wide enough to take in part of the neighbours' states, so their weight in the filled states and at the Fermi level can be too high.", "The f shell of La is empty in the free atom, so its count is mixed in from other states, and its weight in the filled states and at the Fermi level depends much on the projection."], "structure": {"cell": {"a": 4.389, "b": 4.058, "c": 11.619}, "sites": [["Ca", "2a", 0, 0, 0], ["La", "2b", 0.5, 0, 0.2827], ["Pd", "2a", 0, 0, 0.7056], ["Ga", "2b", 0.5, 0, 0.57]], "relaxed_in": "r²SCAN", "starting_structure": "a calculated one from the Alexandria database"}, "values": {"filled_shells": {"La 5d": {"electrons_per_atom": 2.2, "centre_eV": -1.81, "lower_mark_eV": -4.6, "upper_mark_eV": -0.2}, "La 4f": {"electrons_per_atom": 0.2, "centre_eV": -1.6, "lower_mark_eV": -3.7, "upper_mark_eV": -0.1}, "Pd 4d": {"electrons_per_atom": 9.3, "centre_eV": -3.28, "lower_mark_eV": -3.7, "upper_mark_eV": -2.5}, "Ga 4s": {"electrons_per_atom": 1.4, "centre_eV": -6.1, "lower_mark_eV": -7.0, "upper_mark_eV": -2.2}, "Ga 4p": {"electrons_per_atom": 2.6, "centre_eV": -1.65, "lower_mark_eV": -3.6, "upper_mark_eV": -0.2}}, "states_at_the_fermi_level_per_eV_per_atom": 0.85, "mean_states_per_eV_per_atom_in_ranges_from_the_fermi_level": {"−1.5 to 0 eV": 0.61, "−0.3 to 0 eV": 0.83, "0 to 0.3 eV": 0.9, "0 to 1.5 eV": 0.88}, "shares_at_the_fermi_level_percent": {"La 5d": 33, "Ga 4p": 31, "Ca 3d": 13, "Pd 4d": 6, "La 4f": 4, "Ga 4s": 1, "the rest": 12}, "states_at_the_fermi_level_per_eV_per_atom_of_its_element": {"Ca 3d": 0.45, "La 5d": 1.14, "La 4f": 0.13, "Pd 4d": 0.19, "Ga 4s": 0.03, "Ga 4p": 1.06}}, "ground_state": {"method": "r²SCAN", "program": "our DFT code", "energy_above_hull_meV_per_atom": 65, "magnetic_order": "none"}, "notes_on_the_results": {"notes": ["Within 1.5 eV of the Fermi level the density of states, per eV and atom and averaged over about 0.1 eV, is highest (1.22) at +1.20 eV. Within 1.5 eV of the Fermi level it is lowest (0.37) at the lower end of that range."]}, "run_times": {"this_property": ["Our DFT code, r²SCAN single point with density of states, 2 runs (4 atoms, 648 k-points, 4,335-point k-mesh for the density of states): 26 to 28 s each on 16 vCPUs (AMD EPYC).", "Of these, the runs added for the analysis of the shells (methods run: r²SCAN) used 7.5 vCPU-minutes.", "Of these, the runs added for the analysis of the Fermi level (methods run: r²SCAN) used 6.9 vCPU-minutes.", "A calculation may also rest on runs that weren't added for it."]}}